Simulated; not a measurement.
{"formula": "Sr3Ca3TiS8", "space_group": "R-3m", "property": "band gap under pressure", "method": {"name": "r²SCAN+rVV10, from cells of slightly less and more volume with the shape and atoms relaxed, at 0 K", "program": "dft", "known_error": "In our tests of r²SCAN on nine mostly stiff crystals without moments, the gap's dE/d ln V was on average 1.0 eV from the measured one and its dE/dP 7 meV per GPa, though a soft crystal's error per GPa can be many times that."}, "notes": ["The remaining notes are on the crystal's structure and ground state.", "The gap in r²SCAN+rVV10 is typically 20 to 30% too narrow, by our tests."], "caution": "Some of these results are doubtful; see the notes after them.", "structure": {"cell": {"a": 8.058, "c": 20.272}, "sites": [["Sr", "9d", 0.5, 0, 0.5], ["Ca", "9e", 0.5, 0, 0], ["Ti", "3a", 0, 0, 0], ["S", "6c", 0, 0, 0.2549], ["S", "18h", 0.1481, 0.8519, 0.0699]], "relaxed_in": "r²SCAN+rVV10", "starting_structure": "a calculated one from the Alexandria database"}, "values": {"gap_slope_with_pressure_meV_per_GPa": -11.7, "gap_slope_with_log_volume_eV": 0.64, "least_direct_gap_slope_with_log_volume_eV": 0.64, "hydrostatic_bulk_modulus_GPa": 54.6}, "ground_state": {"method": "r²SCAN+rVV10", "program": "dft", "energy_above_hull_meV_per_atom": 55, "band_gap_eV": 1.75, "magnetic_order": "none"}, "notes_on_the_results": {"notes": ["With 2% less and more volume (steps of 0.02 in ln V), and the shape and atoms relaxed, the pressure changes by +1.14 and −1.05 GPa, which is a bulk modulus of 54.6 GPa. Each 1% of volume changes a by 0.35% and c by 0.30%.", "The r²SCAN+rVV10 gap changes by −13 meV when squeezed and by +12 meV when stretched, so dE/d ln V is 0.64 eV and dE/dP is −11.7 meV per GPa.", "The gap stays direct, so the least direct gap has nearly the same slope.", "A slope of under 1 eV in the volume is within the method's error, so even its sign is unsure."]}, "run_times": {"this_property": ["r²SCAN+rVV10 relaxation in a fixed cell, 5 runs (15 atoms, 5×5×5 k-mesh): from 9 s (1 step) to 17 s (3 steps) on 16 vCPUs (AMD EPYC), summing to 63 s.", "r²SCAN+rVV10 single point with band energies, 3 runs (15 atoms, 3×3×3 k-mesh, bands at 13 k-points): 12 to 13 s each on 4 vCPUs (AMD EPYC), summing to 38 s.", "Together these used 19 vCPU-minutes."]}}